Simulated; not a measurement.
{"title": "Inhibitor's displacement, on α-cristobalite SiO₂(101) with 4.9 single silanols per nm²: first SiMe₃(NMe₂) binds at O–H and loses NMe₂ as HNMe₂; and in this step AlMe₃ monomer displaces the grafted silyl group, which leaves with Me", "sort": "inhibitor's displacement", "process": "Steps of this sort occur in area-selective deposition. These molecules and this surface are one of many combinations that were calculated for comparison, and need not be a working process.", "equation": "O–SiMe₃* + AlMe₃ → O–AlMe₂* + SiMe₄", "notation": "A star marks what is bound to the surface. The atoms before a grafted atom count the surface's hydrogens that its ligands have taken, and it may be bonded to more. Me is methyl and NMe₂ is dimethylamido. AlMe₃ arrives as a monomer. Such compounds can form dimers or chains, and the energies leave out what it takes to part those.", "surface": "α-cristobalite SiO₂(101) with 4.9 single silanols per nm², carrying the product of O–H* + SiMe₃(NMe₂) → O–SiMe₃* + HNMe₂. Its Si atom is bonded to one O of the face's own", "molecules": ["SiMe₃(NMe₂), (dimethylamino)trimethylsilane (DMATMS)", "AlMe₃, trimethylaluminium (TMA)"], "series": [{"series": "on several surfaces: first SiMe₃(NMe₂) binds at X–H and loses NMe₂ as HNMe₂; and in this step AlMe₃ monomer displaces the grafted silyl group, which leaves with Me", "what_changes": "the surface", "here": "α-cristobalite SiO₂(101) with 4.9 single silanols per nm²"}, {"series": "on α-cristobalite SiO₂(101) with 4.9 single silanols per nm²: first SiMe₃(NMe₂) binds at O–H and loses NMe₂ as HNMe₂; and in this step MMe₃ displaces the grafted silyl group, which leaves with Me", "what_changes": "the central atom M", "here": "Al (monomer)"}, {"series": "on α-cristobalite SiO₂(101) with 4.9 single silanols per nm²: first SiMe₃(NMe₂) binds at O–H and loses NMe₂ as HNMe₂; and in this step AlL₃ displaces the grafted silyl group, which leaves with L", "what_changes": "the ligand L", "here": "Me (monomer)"}, {"series": "on α-cristobalite SiO₂(101) with 4.9 single silanols per nm²: first SiMe₃(NMe₂) binds at O–H and loses NMe₂ as HNMe₂; and in this step a precursor of Al displaces the grafted silyl group, which leaves with Me", "what_changes": "the rest of the precursor", "here": "AlMe₃ monomer"}], "method": {"slab": "The slab was cut from the bulk crystal, with two sheets of tetrahedra. Its lowest layers are held at the bulk's places, and their cut bonds are capped with H. Its top was annealed with the learned potential PET-MAD-S 1.6, and r²SCAN+rVV10 then chose among several forms. The cell has r²SCAN+rVV10's own lattice constants. For this record DFT relaxed all but the 40 held atoms of the slab's 124 (Si₃₃C₃H₂₄O₆₄), in a periodic cell of 12.86 by 12.86 Å at 99° (1.63 nm²) that is 27.5 Å high.", "dft": "Plane-wave PAW DFT in our DFT code, with a cutoff of 540 eV (around which the plane waves fade out), the Γ point alone, Gaussian smearing of 0.01 eV and a dipole correction. Each gas is one molecule in a box, at the same cutoff. Structures were converged on r²SCAN+rVV10's own forces, to 0.03 eV/Å unless a doubt says otherwise, by our optimiser, in which a learned potential only chooses the next point. Each energy is then a single point with a search for lower electronic states, magnetic ones included. The values in HSE06-D3(BJ), rev-vdW-DF2, RPBE and ωB97M-V are such single points on r²SCAN+rVV10's structures, and not those methods' own minima or saddles. RPBE has no dispersion term, so can put a state that dispersion binds, as it does a large adsorbed molecule, far too high.", "search": "Paths were searched with the potential PET-MAD (PET-MAD-S 1.6, learned from r²SCAN without spin), with D3(BJ) added. From 2 choices of reacting atoms it relaxed 224 poses with the bonds half made, tried to climb from 32 of them to saddles, and drove the bonds from 20 other starts, and found 18 paths, repeats included. A second learned potential made 171 further searches for saddles and relaxed 200 poses of the adsorbed gas. The path that is given began as the second potential's proposal. 7 of the lowest paths were then tried in DFT. The record gives one that runs downhill from the gas if there is one, and otherwise the lowest, preferring those without side reactions. Each saddle has a negative curvature in DFT, and was followed down on both sides. A lower path, or another reaction altogether, may exist. Any barrier between the gas and the path's start wasn't searched for in DFT.", "zero_point_terms": "They are harmonic, from the vibrations of 13 atoms at and around the reacting bonds, with all the others held. Each is for r²SCAN+rVV10's own states, and needn't suit a method whose value is between others. None is given for a value whose free molecule isn't wholly among those atoms.", "warnings": "The optimiser's points go through the program's interface for dynamics, which can warn of a trajectory's energy whenever the search jumps to an unrelated structure. A real change of electronic state at a given structure shows against its single point, and is then listed as a doubt."}, "known_errors": ["This sort of step hasn't been checked against measurements. Where 17 of our saddles' energies from the gas were set against experiments, mostly for small molecules on silicon and metals, r²SCAN+rVV10 was off by 0.38 eV on average (70% of their mean size), and too low in 16. On the same structures the error was 0.30 eV (55%) in rev-vdW-DF2, 0.28 eV (51%) in RPBE.", "In 97 random steps of this kind, searched with one potential, a second search with twice the tries found a path more than 0.1 eV lower, or one with no barrier, in 16, where barriers averaged 0.9 eV. Three slower ones hadn't ended, and neither search can find a mechanism that wasn't among its routes.", "On our structures, mostly of non-metals, VASP's single points repeated 133 of r²SCAN+rVV10's barriers to 0.008 eV on average (1% of their mean size), and 159 reaction energies to 0.012 eV (1%). A finer k-mesh moved such values by under 0.01 eV on average (under 1%), and by 0.17 eV at most.", "Energies are electronic ones, extrapolated to no smearing, with no zero-point, thermal or entropy terms and no spin–orbit coupling. They hold for this slab and coverage, and the slab's size wasn't varied for this case."], "reacting_bonds": {"site_and_mechanism": "across the silyl group's Si–O bond", "bonds_to_form": ["Al125–O98", "Si112–C130"], "bonds_to_break": ["Si112–O98"], "bonds_free_to_break_or_stay": ["Al125–C130"]}, "outcome": "One saddle was found on the path.", "values": [{"quantity": "barrier", "definition": "The energy of the saddle less that of the adsorbed complex. The path itself starts 0.11 eV above the latter, and no barrier between those two was calculated.", "eV": {"r²SCAN+rVV10": 2.16, "HSE06-D3(BJ)": 2.3, "rev-vdW-DF2": 2.14, "RPBE": 2.58, "ωB97M-V": 2.19}, "agreement": "The slab's 4 methods with dispersion span 0.16 eV, or 7% of r²SCAN+rVV10's value.", "zero_point_term_to_add_eV": {"r²SCAN+rVV10": 0.0}}, {"quantity": "saddle's energy from the gas", "definition": "The energy of the saddle less that of the reactants apart. It's negative where the saddle lies below the gas's level.", "eV": {"r²SCAN+rVV10": 0.97, "HSE06-D3(BJ)": 1.07, "rev-vdW-DF2": 1.13, "RPBE": 2.48, "ωB97M-V": 1.01}, "agreement": "The slab's 4 methods with dispersion agree on the sign, and span 0.16 eV, or 16% of r²SCAN+rVV10's value. RPBE, without dispersion, has the same sign as r²SCAN+rVV10."}, {"quantity": "reverse barrier", "definition": "The energy of the saddle less that of the path's end.", "eV": {"r²SCAN+rVV10": 2.34, "HSE06-D3(BJ)": 2.43, "rev-vdW-DF2": 2.33, "RPBE": 2.93, "ωB97M-V": 2.36}, "agreement": "The slab's 4 methods with dispersion span 0.10 eV, or 4% of r²SCAN+rVV10's value.", "zero_point_term_to_add_eV": {"r²SCAN+rVV10": -0.02}}, {"quantity": "adsorption energy", "definition": "The energy of the adsorbed complex less that of the reactants apart. It's negative where the gas binds, before it reacts. Only places near the reacting sites were searched.", "eV": {"r²SCAN+rVV10": -1.19, "HSE06-D3(BJ)": -1.23, "rev-vdW-DF2": -1.01, "RPBE": -0.1, "ωB97M-V": -1.18}, "agreement": "The slab's 4 methods with dispersion agree on the sign, and span 0.22 eV, or 18% of r²SCAN+rVV10's value. RPBE, without dispersion, has the same sign as r²SCAN+rVV10."}, {"quantity": "reaction energy", "definition": "The energy of the products apart less that of the reactants apart. It's negative where the step releases energy. The surface after was relaxed from this path's end, and may not be in its lowest form.", "eV": {"r²SCAN+rVV10": -0.97, "HSE06-D3(BJ)": -0.87, "rev-vdW-DF2": -0.84, "RPBE": -0.78, "ωB97M-V": -0.9}, "agreement": "The slab's 4 methods with dispersion agree on the sign, and span 0.13 eV, or 13% of r²SCAN+rVV10's value. RPBE, without dispersion, has the same sign as r²SCAN+rVV10."}, {"quantity": "reaction energy to the lowest product found", "definition": "The same equation's energy, to the lowest product of a separate search over sites and conformers, which a learned potential proposed and DFT relaxed. No path to that product was calculated. This case's series take this value. Its route or site, before it relaxed: across the silyl group's Si–O bond. In it O98 is bonded to Si74 and Al125; Al125 is bonded to O98, C126, C134 and O104.", "eV": {"r²SCAN+rVV10": -1.14, "HSE06-D3(BJ)": -1.02, "rev-vdW-DF2": -1.01, "RPBE": -0.89, "ωB97M-V": -1.07}, "agreement": "The slab's 4 methods with dispersion agree on the sign, and span 0.13 eV, or 11% of r²SCAN+rVV10's value. RPBE, without dispersion, has the same sign as r²SCAN+rVV10."}, {"quantity": "reaction energy before anything leaves", "definition": "The energy of the path's end less that of the reactants apart.", "eV": {"r²SCAN+rVV10": -1.37, "HSE06-D3(BJ)": -1.36, "rev-vdW-DF2": -1.2, "RPBE": -0.46, "ωB97M-V": -1.35}, "agreement": "The slab's 4 methods with dispersion agree on the sign, and span 0.17 eV, or 12% of r²SCAN+rVV10's value. RPBE, without dispersion, has the same sign as r²SCAN+rVV10."}, {"quantity": "desorption energy of what leaves", "definition": "The energy of the products apart less that of the path's end. It includes the surface's relaxation afterwards, and no barrier to it was searched for.", "eV": {"r²SCAN+rVV10": 0.41, "HSE06-D3(BJ)": 0.49, "rev-vdW-DF2": 0.37, "RPBE": -0.32, "ωB97M-V": 0.45}, "agreement": "The slab's 4 methods with dispersion agree on the sign, and span 0.12 eV, or 29% of r²SCAN+rVV10's value. RPBE, without dispersion, has the opposite sign to r²SCAN+rVV10."}], "notes": ["No rate is given, since the barrier or the vibrations that were calculated don't support one."], "states": {"about": "All of these are r²SCAN+rVV10's, unless a key names another method. An atom's number is its place in the cell, and a bonded neighbour is any atom within about 1.3 times the sum of the covalent radii, which at a saddle can be a mere contact. Energies count from the surface before the step, with any arriving gas far away. An imaginary wavenumber is from DFT's curvature along a direction that the optimiser's model gave, so its size is a lower limit. Stiff vibrations are the harmonic ones above 1300 cm⁻¹, of the atoms around the reacting bonds alone. A slab's gap and edges are those of the whole thin slab at its k-points, surface states and underside included, so they aren't the material's own. Where a molecule has no bound empty level, its LUMO is a state of its box. The dipole is the whole cell's, and is positive where its positive end is on top.", "in_order": [{"state": "the surface before the step", "is": "a minimum", "lengths_Å": {"Si112–O98": 1.67}, "bonded_neighbours_Å": {"O98": "Si74 1.60, Si112 1.67", "Si112": "O98 1.67, C121 1.86, C117 1.86, C113 1.86"}, "bader_charges_e": {"O98": -1.69, "Si112": 3.05}, "gap_eV": {"r²SCAN+rVV10": 5.97, "HSE06-D3(BJ)": 6.82}, "band_edges_from_the_vacuum_eV": {"r²SCAN+rVV10": {"highest_filled": -7.32, "lowest_empty": -1.35}, "HSE06-D3(BJ)": {"highest_filled": -7.99, "lowest_empty": -1.17}}, "dipole_e_Å": 0.13}, {"state": "the arriving gas", "is": "a molecule of AlC₃H₉", "lengths_Å": {"Al125–C130": 1.95}, "stiff_vibrations_per_cm": [1442, 1446, 3004, 3067, 3096], "bonded_neighbours_Å": {"Al125": "C126 1.95, C130 1.95, C134 1.95", "C130": "H131 1.09, H132 1.09, H133 1.10, Al125 1.95"}, "bader_charges_e": {"Al125": 2.35, "C130": -0.75}, "homo_lumo_gap_eV": {"r²SCAN+rVV10": 5.74, "HSE06-D3(BJ)": 6.39}}, {"state": "the adsorbed complex", "is": "a minimum off the path, the lowest that was found with the gas whole, which may lie at another site", "energy_eV": -1.19, "lengths_Å": {"Al125–C130": 1.97, "Al125–O100": 2.02, "Al125–H103": 2.52}, "stiff_vibrations_per_cm": [1446, 1454, 2989, 3055, 3072], "bonded_neighbours_Å": {"O100": "H103 0.98, Si76 1.67, Al125 2.02", "H103": "O100 0.98", "Al125": "C130 1.97, C126 1.98, C134 1.98, O100 2.02", "C130": "H132 1.09, H133 1.10, H131 1.10, Al125 1.97"}, "bader_charges_e": {"O100": -1.52, "H103": 0.65, "Al125": 2.41, "C130": -0.71, "sum over the atoms from the gas": 0.04}, "gap_eV": {"r²SCAN+rVV10": 4.65, "HSE06-D3(BJ)": 5.45}, "dipole_e_Å": -0.02, "other_bonds_since_the_reactants": "O100–Al125 formed"}, {"state": "the path's start", "is": "a minimum", "energy_eV": -1.08, "lengths_Å": {"Al125–O98": 4.67, "Si112–C130": 4.49, "Si112–O98": 1.68, "Al125–C130": 1.97}, "other_bonds_since_the_reactants": "O104–Al125 formed"}, {"state": "the saddle", "is": "a saddle", "energy_eV": 0.97, "lengths_Å": {"Al125–O98": 1.84, "Si112–C130": 2.4, "Si112–O98": 2.11, "Al125–C130": 2.05}, "angles_deg": {"Si112–O98–Al125": 89, "C130–Al125–O98": 93, "O98–Si112–C130": 78, "Al125–C130–Si112": 77}, "imaginary_wavenumber_per_cm": 191, "stiff_vibrations_per_cm": [1450, 1465, 2960, 3072, 3181], "bonded_neighbours_Å": {"O98": "Si74 1.64, Si112 2.11, Al125 1.84", "Si112": "C113 1.86, C117 1.88, C121 1.89, C130 2.40, O98 2.11", "Al125": "O98 1.84, C126 1.97, C134 1.99, C130 2.05", "C130": "H133 1.08, H132 1.09, H131 1.10, Al125 2.05, Si112 2.40"}, "bader_charges_e": {"O98": -1.71, "Si112": 2.85, "Al125": 2.43, "C130": -0.75}, "gap_eV": {"r²SCAN+rVV10": 4.87, "HSE06-D3(BJ)": 5.64}, "dipole_e_Å": 0.07}, {"state": "the path's end", "is": "a minimum", "energy_eV": -1.37, "lengths_Å": {"Al125–O98": 1.74, "Si112–C130": 1.87, "Si112–O98": 4.62, "Al125–C130": 3.7}, "stiff_vibrations_per_cm": [1452, 1455, 3007, 3091, 3095], "bonded_neighbours_Å": {"O98": "Si74 1.59, Al125 1.74", "Si112": "C130 1.87, C121 1.87, C113 1.87, C117 1.88", "Al125": "O98 1.74, O105 2.06, C134 1.96, C126 1.97", "C130": "H133 1.09, H131 1.09, H132 1.09, Si112 1.87"}, "bader_charges_e": {"O98": -1.7, "Si112": 2.94, "Al125": 2.47, "C130": -0.72}, "gap_eV": {"r²SCAN+rVV10": 4.98, "HSE06-D3(BJ)": 5.79}, "dipole_e_Å": 0.0, "other_bonds_since_the_reactants": "O105–Al125 formed"}, {"state": "the surface after the step", "is": "a minimum", "lengths_Å": {"Al125–O98": 1.74}, "bonded_neighbours_Å": {"O98": "Si74 1.59, Al125 1.74", "Al125": "O98 1.74, O105 2.06, C134 1.96, C126 1.96"}, "bader_charges_e": {"O98": -1.7, "Al125": 2.47}, "gap_eV": {"r²SCAN+rVV10": 4.99, "HSE06-D3(BJ)": 5.78}, "band_edges_from_the_vacuum_eV": {"r²SCAN+rVV10": {"highest_filled": -6.51, "lowest_empty": -1.52}, "HSE06-D3(BJ)": {"highest_filled": -7.14, "lowest_empty": -1.36}}, "dipole_e_Å": 0.0, "other_bonds_since_the_reactants": "O105–Al125 formed"}, {"state": "the leaving gas", "is": "a molecule of SiC₄H₁₂", "lengths_Å": {"Si112–C130": 1.87}, "stiff_vibrations_per_cm": [1455, 1456, 3025, 3097, 3097], "bonded_neighbours_Å": {"Si112": "C130 1.87, C113 1.87, C117 1.87, C121 1.87", "C130": "H132 1.09, H133 1.09, H131 1.09, Si112 1.87"}, "bader_charges_e": {"Si112": 2.94, "C130": -0.72}, "homo_lumo_gap_eV": {"r²SCAN+rVV10": 7.08, "HSE06-D3(BJ)": 7.36}}]}, "structures": {"about": "Positions in Å of the reacting groups and the atoms that hold them, with the vacuum along +z. The slab is periodic in its plane, so two bonded atoms may be printed a cell apart. The minima and saddles are r²SCAN+rVV10's.", "the path's start": "Si74 1.14 10.56 12.43; O98 1.18 11.04 13.96; O104 5.03 11.55 14.21; O105 0.97 14.89 14.26; Si112 0.85 10.26 15.41; C113 2.17 8.98 15.70; H114 2.05 8.13 15.01; H115 3.17 9.37 15.58; H116 2.09 8.58 16.72; C117 -0.81 9.43 15.30; H118 -0.98 8.85 16.22; H119 -0.86 8.73 14.46; H120 -1.63 10.14 15.20; C121 0.83 11.57 16.73; H122 0.19 12.40 16.44; H123 1.82 11.96 16.96; H124 0.42 11.15 17.66; Al125 5.12 12.52 15.98; C126 3.56 13.71 15.64; H127 2.78 13.09 15.18; H128 3.83 14.52 14.95; H129 3.16 14.16 16.55; C130 4.90 10.99 17.21; H131 5.37 11.22 18.17; H132 5.41 10.08 16.85; H133 3.87 10.71 17.42; C134 6.90 13.36 15.95; H135 6.92 14.28 15.35; H136 7.23 13.63 16.96; H137 7.67 12.70 15.54", "the saddle": "Si74 1.19 10.55 12.65; O98 1.25 10.82 14.26; O104 4.88 11.50 14.13; O105 0.79 15.06 14.23; Si112 0.89 9.38 15.77; C113 2.20 8.07 15.54; H114 1.77 7.20 15.05; H115 3.04 8.42 14.94; H116 2.60 7.77 16.51; C117 -0.65 8.85 14.84; H118 -0.99 7.94 15.35; H119 -0.54 8.62 13.79; H120 -1.45 9.59 14.94; C121 0.09 9.43 17.48; H122 -0.81 10.06 17.46; H123 0.71 9.76 18.30; H124 -0.25 8.41 17.68; Al125 1.57 12.06 15.59; C126 -0.20 12.61 16.27; H127 -1.04 12.09 15.80; H128 -0.37 13.68 16.13; H129 -0.28 12.43 17.35; C130 2.61 10.73 16.75; H131 2.59 11.49 17.54; H132 3.57 10.82 16.23; H133 2.65 9.80 17.30; C134 2.93 13.51 15.50; H135 3.22 13.95 14.54; H136 2.67 14.33 16.17; H137 3.85 13.09 15.90", "the path's end": "Si74 1.20 10.66 12.40; O98 1.35 11.50 13.74; O104 5.00 11.59 14.27; O105 1.27 14.56 14.17; Si112 0.79 7.95 16.64; C113 1.87 6.54 16.04; H114 1.29 5.63 15.88; H115 2.37 6.79 15.10; H116 2.64 6.32 16.78; C117 -0.66 8.28 15.49; H118 -1.29 7.39 15.39; H119 -0.33 8.58 14.49; H120 -1.28 9.09 15.89; C121 0.12 7.52 18.33; H122 -0.50 8.33 18.73; H123 0.92 7.34 19.05; H124 -0.50 6.62 18.30; Al125 1.10 12.68 15.00; C126 -0.72 12.64 15.73; H127 -1.46 12.24 15.03; H128 -1.05 13.61 16.10; H129 -0.76 11.97 16.60; C130 1.84 9.50 16.74; H131 1.27 10.33 17.16; H132 2.18 9.79 15.74; H133 2.72 9.35 17.37; C134 2.59 13.06 16.21; H135 3.51 13.33 15.69; H136 2.35 13.88 16.90; H137 2.86 12.21 16.84"}, "run_times": ["search for the lowest product with the learned potential PET-MAD and D3(BJ), 2 runs (134 to 137 atoms): 492 to 604 s each on 16 vCPUs (AMD EPYC).", "first guesses at the step's saddles with the learned potential PET-MAD and D3(BJ), 2 runs (134 to 137 atoms): 273 to 700 s each on 16 vCPUs (AMD EPYC, Intel Xeon).", "relaxations with a learned potential, and not DFT, 3 runs (120 to 137 atoms): 33 to 57 s each on one shared H100.", "checks of the proposed structures with the learned potential PET-MAD and D3(BJ), 3 runs (134 to 137 atoms): 56 to 1,191 s each on 8 vCPUs (AMD EPYC, Intel Xeon).", "r²SCAN+rVV10 relaxation in our DFT code, with the learned potential PET-MAD choosing the steps, 16 runs (112 to 137 atoms): 32 to 122 s each on 16 vCPUs (AMD EPYC).", "r²SCAN+rVV10 single point in our DFT code, with a search for lower electronic states, 19 runs (112 to 137 atoms): 43 to 118 s each on 16 vCPUs (AMD EPYC, Intel Xeon).", "r²SCAN+rVV10 relaxation of a molecule in our DFT code, with the learned potential PET-MAD choosing the steps, 3 runs (13 to 22 atoms): 27 to 61 s each on 8 vCPUs (AMD EPYC, Intel Xeon).", "r²SCAN+rVV10 single point of a molecule in our DFT code, with a search for lower electronic states, 3 runs (13 to 22 atoms): 27 to 52 s each on 8 vCPUs (AMD EPYC).", "search for the step's paths with the learned potential PET-MAD and D3(BJ) (137 atoms): 7,968 s on 16 vCPUs (AMD EPYC).", "searches for saddles and their ends with a learned potential, and not DFT, 3 runs (137 atoms): 31 to 328 s each on one shared H100.", "turning groups about their bonds, with no energies: 3 s on 4 vCPUs (Intel Xeon).", "r²SCAN+rVV10 search for saddles and their ends in our DFT code, with the learned potential PET-MAD choosing the steps (137 atoms): 1,161 s on 16 vCPUs (AMD EPYC).", "rev-vdW-DF2 single point in our DFT code, with a search for lower electronic states, 2 runs (120 to 124 atoms): 71 to 83 s each on 16 vCPUs (AMD EPYC, Intel Xeon).", "RPBE single point in our DFT code, with a search for lower electronic states, 2 runs (120 to 124 atoms): 34 to 48 s each on 16 vCPUs (AMD EPYC).", "HSE06-D3(BJ) single point in our DFT code, with a search for lower electronic states, 2 runs (120 to 124 atoms): 12 to 19 s each on one H200.", "ωB97M-V single point in our DFT code, with a search for lower electronic states, 2 runs (120 to 124 atoms): 25 to 26 s each on one H200.", "rev-vdW-DF2 single point of a molecule in our DFT code, with a search for lower electronic states, 2 runs (13 to 17 atoms): 17 to 18 s each on 8 vCPUs (AMD EPYC).", "RPBE single point of a molecule in our DFT code, with a search for lower electronic states, 2 runs (13 to 17 atoms): 9 to 26 s each on 8 vCPUs (AMD EPYC, Intel Xeon).", "HSE06-D3(BJ) single point of a molecule in our DFT code, with a search for lower electronic states, 2 runs (13 to 17 atoms): 23 to 28 s each on 8 vCPUs (AMD EPYC).", "ωB97M-V single point of a molecule in our DFT code, with a search for lower electronic states, 2 runs (13 to 17 atoms): 65 to 185 s each on 8 vCPUs (AMD EPYC, Intel Xeon).", "rev-vdW-DF2 single points on 4 structures in our DFT code, with a search for lower electronic states (137 atoms): 151 s on 16 vCPUs (AMD EPYC).", "RPBE single points on 4 structures in our DFT code, with a search for lower electronic states (137 atoms): 103 s on 16 vCPUs (AMD EPYC).", "HSE06-D3(BJ) single points on 4 structures in our DFT code, with a search for lower electronic states (137 atoms): 49 s on one H200.", "ωB97M-V single points on 4 structures in our DFT code, with a search for lower electronic states (137 atoms): 96 s on one H200.", "r²SCAN+rVV10 force constants by finite differences in our DFT code, 5 runs (120 to 137 atoms): 236 to 701 s each on 16 vCPUs (AMD EPYC).", "r²SCAN+rVV10 force constants by finite differences in our DFT code, 2 runs (13 to 17 atoms): 126 to 439 s each on 8 vCPUs (AMD EPYC, Intel Xeon)."]}